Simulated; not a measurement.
{"formula": "Pd5Au6Sn", "space_group": "Immm", "property": "Bader charges", "method": {"name": "r²SCAN, with Bader's analysis of the density", "program": "our DFT code", "known_error": "In our tests on over 100 crystals, our DFT code's and VASP's mean charges of an element differed by 0.01 e in the median, and by about 0.3 e at most, in perchlorates, where our DFT code's match a calculation with all the electrons."}, "notes": ["Sites are numbered by element in the order of the structure's list, and are given only where an element's atoms differ by 0.05 e or more.", "A Bader charge is not an oxidation state: in a salt it's usually smaller, and in an alloy it also counts how the atoms share the space.", "Our own script averages the atoms' charges, and gives any maximum of the density on a bond between two like atoms of a non-metal or metalloid to those atoms.", "Electrons between the atoms, as in an electride, count as an atom's unless the density has a maximum there.", "The values leave out spin–orbit coupling."], "values": {"mean_charges_e": {"Pd": 0.0, "Au": -0.16, "Sn": 0.96}, "charges_of_unlike_sites_e": {"Pd1": 0.05, "Pd2": -0.08, "Pd3": 0.05}, "mean_basin_volumes_Å3": {"Pd": 15.6, "Au": 17.8, "Sn": 15.5}}, "structure": {"cell": {"a": 4.107, "b": 8.182, "c": 11.899}, "sites": [["Pd", "2a", 0, 0, 0], ["Pd", "4i", 0, 0, 0.349], ["Pd", "4j", 0.5, 0, 0.1755], ["Au", "4h", 0, 0.2712, 0.5], ["Au", "8l", 0, 0.2404, 0.1692], ["Sn", "2d", 0.5, 0, 0.5]], "relaxed_in": "r²SCAN", "starting_structure": "a calculated one from the Alexandria database"}, "ground_state": {"method": "r²SCAN", "program": "our DFT code", "energy_above_hull_meV_per_atom": 60, "magnetic_order": "none"}, "run_times": {"this_property": ["Our DFT code, r²SCAN single point with Bader charges (12 atoms, 432 k-points): 93 s on 4 vCPUs (Intel Xeon)."]}}